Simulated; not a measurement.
{"formula": "TiNbIrPt", "space_group": "Pmmm", "property": "relaxed structure and formation energy", "method": {"name": "r²SCAN", "program": "dft", "known_error": "On alloys and other crystals with few anions or none in our tests, it missed measured formation enthalpies by 0.05 eV per atom and volumes by 1.5% on average. Its competing phases and elements may have used any of our builds. Put on one zero, their energies agreed within 0.13 meV per atom in nine of ten, but about one magnetic run in fifty ended in another state."}, "notes": ["A learned potential took the relaxation's first steps, and DFT finished it. No distortion of lower symmetry was looked for, except any that an order of spins or orbitals brings, so the crystal may be unstable against one.", "The values with spin–orbit coupling rest on a further run, with no atom moved. All the others leave it out.", "The hull is built from a list of measured and predicted phases of these elements, in the same method. Most of those were relaxed by a learned potential and then loosely by DFT, which in a few left the potential's cell as it was.", "In our tests the cohesive energies of 22 transition metals missed by 0.4 eV per atom on average, and a compound carries its elements' errors in proportion.", "The states at the Fermi level are averaged over about 0.1 eV.", "Our list of phases has no other structure of this formula, so none was compared."], "values": {"formation_energy_eV_per_atom": -0.757, "energy_above_hull_meV_per_atom": 84, "cohesive_energy_eV_per_atom": 6.74, "band_gap_eV": 0.0, "states_at_fermi_level_per_eV_per_atom": 0.9, "unenhanced_sommerfeld_coefficient_mJ_per_K2_per_mol_of_atoms": 2.13, "density_g_per_cm3": 14.11, "volume_Å3_per_atom": 15.53, "magnetic_order": "none", "list_of_orders": [{"order": "parallel spins", "energy_meV_per_magnetic_atom": -1.0}, {"order": "no moments", "energy_meV_per_magnetic_atom": 0}], "formation_energy_with_spin_orbit_eV_per_atom": -0.753, "band_gap_with_spin_orbit_eV": 0.0, "states_at_fermi_level_with_spin_orbit_per_eV_per_atom": 0.92, "dimensions_of_bonding": 3, "is_polar": false, "nearest_neighbours_Å": {"Nb–Ir": 2.77, "Ti–Pt": 2.77}, "neighbours": {"Ti": "4 Pt at 2.77 Å, 4 Ir at 2.81 Å and 4 Nb at 2.83 Å [cuboctahedron]", "Nb": "4 Ir at 2.77 Å, 4 Pt at 2.81 Å and 4 Ti at 2.83 Å [cuboctahedron]", "Ir": "4 Nb at 2.77 Å, 4 Ti at 2.81 Å and 4 Pt at 2.83 Å [cuboctahedron]", "Pt": "4 Ti at 2.77 Å, 4 Nb at 2.81 Å and 4 Ir at 2.83 Å [cuboctahedron]"}, "shortest_distances_of_other_pairs_Å": {"Ti–Ti": 3.87, "Nb–Nb": 3.87, "Ir–Ir": 3.87, "Pt–Pt": 3.87}, "lowest_mixture_of_other_formulas": [{"formula": "Ti5NbIr6", "space_group": "Immm", "share_of_atoms": 0.5, "formation_energy_eV_per_atom": -0.925, "structure_is_from": "Alexandria"}, {"formula": "NbPt", "space_group": "P4/mmm", "share_of_atoms": 0.417, "formation_energy_eV_per_atom": -0.71, "structure_is_by_analogy": true}, {"formula": "TiPt", "space_group": "P2_1/m", "share_of_atoms": 0.083, "formation_energy_eV_per_atom": -1.005, "structure_is_by_analogy": true}], "energy_above_that_mixture_meV_per_atom": 84}, "structure": {"cell": {"a": 3.873, "b": 3.949, "c": 4.062}, "sites": [["Ti", "1a", 0, 0, 0], ["Nb", "1g", 0, 0.5, 0.5], ["Ir", "1d", 0.5, 0, 0.5], ["Pt", "1f", 0.5, 0.5, 0]], "relaxed_in": "r²SCAN", "before_relaxation": {"source": "a calculated one from the Alexandria database", "space_group": "Pmmm", "cell": {"a": 3.905, "b": 3.952, "c": 4.098}, "sites": [["Ti", "1a", 0, 0, 0], ["Nb", "1g", 0, 0.5, 0.5], ["Ir", "1d", 0.5, 0, 0.5], ["Pt", "1f", 0.5, 0.5, 0]]}}, "notes_on_the_results": {"notes": ["The formation energy is relative to ω-Ti (lower in r²SCAN than its usual form), bcc Nb, fcc Ir and fcc Pt.", "This is the lowest state found from nine collinear starts. The list's distances and energies, per Ti or Nb atom, are from rougher runs with fewer k-points, on the structure relaxed from parallel spins. With the two compared states relaxed and with the full k-points, the lowest of them loses its moments."]}, "run_times": {"relaxation_and_ground_state": ["The learned potential PET-MAD, first guess at the structure, which DFT may not use (4 atoms): 11 s on 4 vCPUs (Intel Xeon).", "r²SCAN single point, 22 runs: from 7 s (4 atoms, 576 k-points, light settings) to 52 s (8 atoms, 252 k-points, spin-polarised, light settings) on 4 vCPUs (Intel Xeon), summing to 6.9 min.", "r²SCAN single point (8 atoms, 1,716 k-points, spin-polarised): 26 s on 16 vCPUs (AMD EPYC).", "r²SCAN relaxation, 6 runs: from 9 s (4 atoms, 588 k-points, spin-polarised, 6 steps) to 34 s (8 atoms, 1,716 k-points, spin-polarised, 4 steps) on 16 vCPUs (AMD EPYC), summing to 2.1 min.", "r²SCAN single point with band energies (4 atoms, 686 k-points, bands at 530 k-points): 15 s on 4 vCPUs (Intel Xeon).", "r²SCAN single point with density of states (4 atoms, 2,304 k-points): 25 s on 4 vCPUs (Intel Xeon).", "r²SCAN+SOC single point with density of states (4 atoms, 2,304 k-points): 20 s on 16 vCPUs (AMD EPYC).", "Together these used 77 vCPU-minutes."]}}